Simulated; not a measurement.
{"formula": "HgCdS2", "space_group": "Pna2_1", "property": "point defect", "of": {"defect": "interstitial S"}, "method": {"name": "r²SCAN+rVV10 supercell at one k-point, searched from several starting structures in PBEsol, corrected for its size, and set against HSE06's band edges", "program": "VASP 6.6.1, with our DFT code for the band edges and the permittivity, and pydefect 0.10.1 for the correction"}, "notes": ["Charges from +4 to −2 were calculated, in a supercell of 48 atoms whose images lie 9.9 Å apart. There, at one mean-value k-point, away from Γ, VASP relaxed 23 defect structures with PBEsol, and then, with r²SCAN+rVV10, the best at each charge that the defect held. A relaxation stops, often at its first step in the second functional, once it is predicted to gain under 4 meV more in the first or 8 meV in the second, and that gain is counted. One that runs out of steps may have up to 50 meV left. The size correction (after Kumagai and Oba) uses a static permittivity of 12.5 to 13.8 by axis.", "The remaining notes are on the crystal's structure and ground state.", "Without spin–orbit coupling, a narrow gap in r²SCAN+rVV10 of a compound of Sb, Te, Hg or Tl can be too wide as well as too narrow."], "caution": "Some of these results are doubtful; see the notes after them.", "values": {"host_band_gap_eV": 1.32, "stable_charges": [2, 1, 0], "transition_levels": [{"charges": "+2/+1", "above_valence_band_eV": 0.43, "below_conduction_band_eV": 0.9}, {"charges": "+1/0", "above_valence_band_eV": 0.57, "below_conduction_band_eV": 0.76}], "formation_energy_with_fermi_level_at_valence_band_top_eV": {"+4": 0.41, "+3": 0.45, "+2": 0.27, "+1": 0.69, "0": 1.26, "-1": 3.57}, "formation_energy_with_fermi_level_in_mid_gap_eV": 1.26, "growth_for_these_energies": {"favours_the_defect": "most", "chemical_potentials_from_elements_at_0_K_eV": {"S": 0.0}, "in_equilibrium_with": ["the phases into which the crystal would decompose, in its place", "elemental S"]}, "opposite_growth": {"chemical_potentials_from_elements_at_0_K_eV": {"S": -0.48}, "in_equilibrium_with": ["the phases into which the crystal would decompose, in its place", "elemental Hg", "solid HgS from the Materials Project"], "adds_to_formation_energy_eV": 0.48}, "unpaired_electrons": {"+2": 0, "+1": 1, "0": 0}, "capture_of_a_carrier": {"charge_before": 1, "captures": "electron", "zero_phonon_line_eV": 0.76, "relaxation_energy_eV": 0.39, "mean_phonon_energy_meV": 35, "huang_rhys_factor": 11.0, "classical_barrier_to_nonradiative_capture_eV": 0.09, "emission_peak_if_radiative_eV": 0.37, "emission_width_at_300_K_eV": 0.36}}, "structure": {"cell": {"a": 7.2, "b": 8.304, "c": 6.777}, "sites": [["Hg", "4a", 0.0834, 0.1245, 0], ["Cd", "4a", 0.0838, 0.6245, 0.0002], ["S", "4a", 0.0821, 0.6237, 0.6261], ["S", "4a", 0.0844, 0.1269, 0.6224]], "relaxed_in": "r²SCAN+rVV10", "starting_structure": "a calculated one from the Alexandria database"}, "ground_state": {"method": "r²SCAN+rVV10", "program": "our DFT code", "energy_above_hull_meV_per_atom": 25, "magnetic_order": "none"}, "notes_on_the_results": {"notes": ["Aligned by the mean electrostatic potential, HSE06's valence-band top lies 0.35 eV below r²SCAN+rVV10's, and its conduction-band bottom 0.29 eV above r²SCAN+rVV10's, whose gap is 0.69 eV with the supercell's settings. These values leave out spin–orbit coupling, which narrows the ground state's gap by 0.03 eV. Unless it is said below, a deep level stays put while those edges move, so its depth changes by that edge's shift.", "At a charge of 0, it has 1 S at 2.04 Å, and one S atom has moved 1.1 Å away from it. At a charge of +1, with one unpaired electron and 68% of the atoms' spin on two S, it has 1 S at 1.98 Å, and one S atom has moved 0.8 Å away from it. At a charge of +2, it has 2 S at 2.07 to 2.10 Å, and one Hg atom has moved 1.3 Å away from it.", "At a charge of +4 it or the atoms near it can rearrange, but the best such structure that was found misses being stable by 0.14 eV where it comes nearest: it has 3 S at 2.08 Å, and one Hg atom has moved 1.2 Å away from it.", "These energies put the crystal 25 meV per atom above its competing phases of other formulas, which is within the functional's error, so it is taken as level with them, which narrows the chemical potentials' range or fixes them.", "At a charge of +1 the defect can capture an electron from the conduction-band bottom, which frees 0.76 eV. The atoms then move, by 4.1 amu^½ Å in mass-weighted distance, and give 0.39 eV to phonons, so the emission peaks at 0.37 eV. Of that relaxation, 0.13 eV is the correction for the cell's size, mostly for the ions' polarisation beyond it. The motion and its forces are only those within the cell. By the forces that set off that motion, the phonons' mean energy is 35 meV, and so the Huang–Rhys factor is 11. That makes the band 0.27 eV wide at half its height in the cold, and 0.36 eV at 300 K. The two states' parabolas cross 0.09 eV up, which is the classical barrier to capture without light. Any error in HSE06's gap passes into these energies. Stiff modes rule the phonons' mean energy, so the Huang–Rhys factor is a lower bound. In our tests in GaN, this method's emission peaks were 0.15 to 0.9 eV too low.", "With the Fermi level at the valence-band top, the formation energy is 5.01 eV at a charge of −2. By these runs that charge is never stable, and in a larger cell the defect may not keep it.", "The size correction reaches 2.2 eV, so the energy at a charge of +4 is less sure. The charge +1 is stable by only 0.07 eV, which is within this method's error, so it may not be stable at all. Each charge's spin was chosen at a k-point that splits degenerate levels, and in PBEsol unless another came close there, so a higher one may be the true one. Only its likeliest places were calculated, so a lower one may have been missed. Only the nearest neighbours are listed, so longer bonds may be left out."], "on_the_method": {"known_error": "This sort of defect wasn't checked systematically, but donors' levels deeper than 0.1 eV were 0.4 eV from measured ones on average, and anion vacancies' 0.6 eV; formation energies were 0.5 eV off for Schottky and Frenkel pairs, nearly all in halides, and a like calculation of neutral oxygen vacancies was 0.8 eV off."}}, "run_times": {"this_property": ["Our DFT code, r²SCAN single point, 2 runs (16 atoms): 27 s (36 k-points) and 38 s (96 k-points) on 4 vCPUs (AMD EPYC).", "Our DFT code, r²SCAN single point with band energies (16 atoms, 72 k-points, bands at 93 k-points): 34 s on 16 vCPUs (AMD EPYC).", "Our DFT code, r²SCAN single point with band energies (16 atoms, 72 k-points, bands at 4 k-points): 43 s on 4 vCPUs (AMD EPYC).", "Our DFT code, HSE06 single point (16 atoms, 54 k-points): 2.0 min on 32 vCPUs (AMD EPYC).", "Our DFT code, r²SCAN single point with band energies (16 atoms, 54 k-points, bands at 4 k-points): 18 s on 4 vCPUs (AMD EPYC).", "Our DFT code, r²SCAN DFPT Γ-point phonons, permittivity and Born charges with their ground state (16 atoms, 96 k-points, further k-points of its own for the field's response): 5.4 min on 16 vCPUs (AMD EPYC).", "pydefect, finite-size charge corrections, 25 runs: 2 to 3 s each on 4 vCPUs (AMD EPYC), summing to 68 s.", "Its runs, timed or not, include those on the perfect crystal, and any on an element, but not those behind its hull of competing phases."]}}